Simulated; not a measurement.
{"formula": "Cs2Cd2SnTe4", "space_group": "C2/m", "property": "refractive index and optical absorption", "method": {"name": "r²SCAN+rVV10 by independent particles, moved to HSE06's gap, without excitons, local fields, phonons or spin–orbit coupling", "program": "dft", "known_error": "In our tests on 54 crystals with direct gaps over 1.2 eV, it missed the refractive index measured below the gap by 3% on average, while Abbe numbers were about a quarter too high, and absorption near the edge was often only half the measured."}, "notes": ["If p, d or f levels of Te form a band edge, spin–orbit coupling mixes them, which can brighten a weak or forbidden transition, though not one that parity forbids, and can shrink the spread between polarisations.", "The onsets share the error of HSE06's gap. In our tests on 150 semiconductors to which it gave 1 to 4 eV, HSE06 missed the measured gap by 0.3 eV on average, and was up to about 1 eV too narrow in ionic ones.", "Coordinates of k are in the reciprocal axes of the conventional cell.", "The remaining notes are on the crystal's structure and ground state.", "Without spin–orbit coupling, a narrow gap in r²SCAN+rVV10 of a compound of Sb, Te, Hg or Tl can be too wide as well as too narrow."], "caution": "Some of these results are doubtful; see the notes after them.", "values": {"refractive_index_at_long_wavelengths": 2.75, "electronic_permittivity": 7.56, "refractive_index_at_589_nm": 3.22, "refractive_index_at_589_nm_by_polarisation": {"at 8° from c": 3.02, "along b": 3.25, "nearly perpendicular to the bc plane": 3.39}, "birefringence_at_long_wavelengths": 0.159, "birefringence_at_589_nm": 0.368, "abbe_number": null, "onset_of_direct_absorption_at_1_per_μm_eV": 1.95, "onset_above_band_gap_eV": 0.47, "onset_of_direct_absorption_at_10_per_μm_eV": 2.71, "direct_absorption_at_589_nm_per_μm": 1.6, "efficiency_of_an_ideal_solar_cell_0.5_μm_thick_by_direct_absorption_percent": 16.9}, "structure": {"cell": {"a": 17.202, "b": 4.672, "c": 8.894, "beta": 108.55}, "sites": [["Cs", "4i", 0.129, 0, 0.5559], ["Cd", "4i", 0.3313, 0, 0.0256], ["Sn", "2a", 0, 0, 0], ["Te", "4i", 0.2001, 0, 0.1752], ["Te", "4i", 0.4877, 0, 0.241]], "relaxed_in": "r²SCAN+rVV10", "starting_structure": "a calculated one from the Alexandria database"}, "ground_state": {"method": "r²SCAN+rVV10", "program": "dft", "energy_above_hull_meV_per_atom": 19, "magnetic_order": "none"}, "notes_on_the_results": {"notes": ["Every transition is moved up by 0.37 eV, which makes the least direct gap 1.82 eV, as in HSE06. The band gap in HSE06 is 1.48 eV, and without phonons nothing is absorbed between the two.", "The transition across r²SCAN+rVV10's least direct gap, at a point near k = (0, 0.16, 0.5), is weak: its Kane energy 2|p|²/m is 0.17 eV, as a mean over polarisations. The first transition at that point whose mean Kane energy is 1 eV or more lies 1.02 eV higher.", "Some polarisation reaches 1 per μm at 1.86 eV, and at 2.33 eV all of them do, a spread of 0.47 eV. The first polarisation lies nearly perpendicular to the bc plane and the last along b, 90° apart.", "Up to 9 eV, the mean ε₂, smoothed by 0.1 eV, has a peak of 15 at 3.6 eV.", "Light of 589 nm lies above the direct gap, so the index there is the real part of a complex one, which we haven't tested and which can change fast with the wavelength. The mean index rises by 0.3875 from 656 to 486 nm, for an Abbe number of 5.7, which doesn't count, since the crystal absorbs at or near those wavelengths.", "Sunlight (AM1.5G) offers 29.5 mA/cm² above the band gap of 1.48 eV, of which a film 500 nm thick on a mirror, with no reflection at its front, absorbs 15.7 by direct transitions. With only the radiative loss of a perfect absorber with that gap, a film's efficiency would be 16.9%. With so indirect a gap a real film also absorbs with a phonon's help, as silicon does, and could be far more efficient."]}, "run_times": {"this_property": ["HSE06 single point with band energies (9 atoms, 60 k-points, bands at 7 k-points): 43 s on 16 vCPUs (Intel Xeon).", "r²SCAN+rVV10 single point with independent-particle optics (9 atoms, 60 k-points, 30-point k-mesh for the optics, 126 bands, k·p interpolation between the k-points): 1.9 min on 4 vCPUs (Intel Xeon).", "r²SCAN+rVV10 single point with independent-particle optics (9 atoms, 60 k-points, 1 k-point for the optics, 16 empty bands): 86 s on 4 vCPUs (Intel Xeon).", "Together these used 25 vCPU-minutes."]}}